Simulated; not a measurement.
{"property": "binding energies and charge levels of a defect pair", "host": "SiGe, ordered as zinc blende (the real alloy is random)", "formula": "SiGe", "space_group": "F-43m", "defect": "B on a site of Si next to P on a site of Si", "symbol": "B_Si–P_Si", "method": "The defects' values and the gaps are calculated by DFT, and not measured. The main ones are the hybrid HSE06's, with r²SCAN's beside them where those were obtained. The program is the DFT code, a plane-wave PAW code, at 420 eV, with one mean-value k-point in each supercell. In every functional the cell is held at r²SCAN's lattice, and the host's sites and the distances between them are r²SCAN's. At each charge r²SCAN relaxed many starts in the small cell (sites, bonds made or broken, spins and random moves), and the best of those in the main cell. HSE06 then relaxed the best few at the charges that might be stable, with further starts where a carrier might settle on one atom. In the main cell the lowest states' energies add r²SCAN's change from that k-point to a 2×2×2 mesh. Charged cells have Kumagai and Oba's correction (Phys. Rev. B 89, 195205), by our own code, with the static permittivity. Band edges are the perfect crystal's in the same functional, a hybrid's from a coarse mesh plus r²SCAN's change to a fine one, and they aren't shifted to the measured gap. As a check of the size, r²SCAN's lowest structures were relaxed again in the large cell. There is no spin–orbit coupling, dispersion term or vibrational energy. Each run's spin is collinear and fixed. Open shells with no net spin were tried only on dangling bonds in a covalent crystal, or where some moments had turned over by themselves. Holes on separate anions were mostly tried only with parallel spins, so their net spin is undecided.", "known_error": "Against 60 measured levels of pairs, most of them in Si and none a deep one in an oxide, this method's HSE06 missed by 0.09 eV on average and by at most 0.42, so close levels or spins may be in the wrong order, and 14 of the 60 came out metastable or at or beyond a band's edge. Against 18 measured binding energies HSE06 missed by 0.21 eV on average and by at most 0.74, nearly always binding too strongly. Other functionals' values weren't checked against measurements. Levels in wide-gap oxides and nitrides are probably less sure, since they move with the share of exact exchange. The large cell moved about 95% of r²SCAN's levels and bindings by 0.09 eV or less, though it tends to move a layered host's further. Searching 61 defects again, with three times the random moves, found a lower state in HSE06 for 5 of them, by 0.2 to 0.5 eV, and at 7 of 183 stable charges.", "definitions": "The two parts are nearest neighbours of their kinds of site, and an interstitial lies beside its partner or on an atom beside it. A binding energy is the separate parts' energy less the pair's, so it's positive where they attract. At a fixed charge the parts share it in the cheapest way that their counted states allow, which may leave a hole (h⁺) or an electron (e⁻) to the crystal. At a given Fermi level each has its own stable charge, and electrons come and go at that level. A neutral defect is the lowest of its neutral state and its charged ones with their carriers given to the crystal, at the band's edge or self-trapped. Each charge has the lowest sites, shape and spin that were found for it, so a level may join states on unlike sites. Levels are thermodynamic. Stable charges, structures and unlabelled values are HSE06's. A level at or just beyond an edge is of a localised state, and may lie inside the real gap, above all where HSE06's is too narrow. Another functional's values are for the same charges, from its own valence band, and may lie outside its own gap. They're left out where no such state was obtained in it, or its lowest isn't counted. A state isn't counted if a carrier has over 30% of its weight spread on the far half of the atoms, so shallow, hydrogen-like levels are missing, and such a donor or acceptor shows as charged across the gap. Nor is one in which the host breaks down at an extreme charge, by joining its anions with more holes than the parts bring or by further atoms leaving their sites, though most that have a milder charge's shape do count, as do most pairs with v_O at +2. Such states weren't searched in full. A state's energy is its cell's less the perfect cell's, with its electrons exchanged at the valence band's top and no reservoir for its atoms. Its nearest atoms are in Å from its middle. An atom's moment is the spin in its share of the cell, which can be a neighbour's dangling bond's. A small v is a vacancy.", "notes_with_values_in_HSE06_unless_they_name_another_method": ["Some of these results are doubtful; see the notes after them."], "band_gap_eV": {"HSE06": 1.1, "r2SCAN": 0.77}, "binding_energies": {"at_fixed_charge": [{"reaction": "B_Si(-1) + P_Si(+1) → B_Si–P_Si(0)", "binding_eV": {"HSE06": 0.31, "r2SCAN": 0.3, "r2SCAN_in_the_large_cell": 0.3}}], "by_fermi_level_in_HSE06": [{"fermi_level": "the valence band's top", "reaction": "B_Si(-1) + P_Si(+1) → B_Si–P_Si(0)", "binding_eV": {"HSE06": 0.31}}, {"fermi_level": "mid-gap", "reaction": "B_Si(-1) + P_Si(+1) → B_Si–P_Si(0)", "binding_eV": {"HSE06": 0.31}}, {"fermi_level": "the conduction band's bottom", "reaction": "B_Si(-1) + P_Si(+1) → B_Si–P_Si(0)", "binding_eV": {"HSE06": 0.31}}], "between_neutral_defects_in_HSE06": {"binding_eV": {"HSE06": 1.4}, "with_their_carriers_in_the_crystal": ["B_Si(-1)", "P_Si(+1)"]}, "further_apart_in_r2SCAN": {"charge": 0, "about": "Some pairings beyond nearest neighbours, on the nearest pair's kinds of site, each relaxed once at its spin, with no search. A negative energy means that it's bound more strongly.", "pairings": [{"sites_apart_Å": 5.55, "energy_above_the_nearest_pair_eV": {"r2SCAN": 0.08}}]}}, "stable_charges_in_HSE06": [0], "charge_transition_levels": [], "parts_alone": {"B_Si": {"stable_charges_in_HSE06": [-1], "charge_transition_levels": []}, "P_Si": {"stable_charges_in_HSE06": [1], "charge_transition_levels": []}}, "states": [{"method": "HSE06, with r²SCAN's change to the finer mesh in its energy", "charge": 0, "stable_for_fermi_levels_eV": [0.0, 1.1], "net_spin_μB": 0, "structure": "One B lies on a 4-fold site of Si, with 4 Ge at 2.13 to 2.15 Å. One P lies on a 4-fold site of Si, with 4 Ge at 2.40 to 2.46 Å. Those two atoms are 3.85 Å apart.", "energy_eV": {"HSE06": 361.135}, "of_which_Kumagai_Oba_correction_eV": 0, "nearest_atoms": ["B -1.36 1.36 -0.01", "P 1.36 -1.36 0.01", "Ge -2.61 0.13 -1.23", "Ge -0.13 2.61 -1.23", "Ge -0.14 0.14 1.26", "Ge -2.59 2.59 1.25", "Ge 0.02 -2.78 -1.39", "Ge 2.78 -0.02 -1.39", "Ge 2.77 -2.77 1.38"]}], "search": {"charges_tried": [-2, -1, 0, 1, 2], "r2SCAN_relaxations_in_the_small_cell": 186, "r2SCAN_relaxations_in_the_main_cell": 9, "HSE06_relaxations": 2}, "host_crystal": {"lattice": "relaxed in r²SCAN", "primitive_cell_Å": ["2.7725 -2.7725 0.0000", "-2.7725 0.0000 -2.7724", "2.7725 2.7725 0.0000"], "atoms_Å": ["Ge 2.7725 2.7725 0.0000", "Si 1.3863 -1.3863 -1.3862"], "static_permittivity_in_r2SCAN_xx_yy_zz": [13.0, 13.0, 13.0], "supercells": {"small": {"atoms": 64, "nearest_image_Å": 11.1}, "main": {"atoms": 216, "nearest_image_Å": 16.6, "matrix": [[3, 6, 3], [3, 0, 3], [3, 0, -3]], "k_point": [0.23, -0.23, -0.25]}, "large": {"atoms": 512, "nearest_image_Å": 22.2}}}, "notes_on_the_results": {"notes_with_values_in_HSE06_unless_they_name_another_method": ["B_Si–P_Si(0) is metastable: in r²SCAN the same atoms are 0.41 eV lower as another defect, which isn't counted and wasn't itself searched. There: One Ge lies on a 4-fold site of Si, with 4 Ge at 2.43 to 2.45 Å. One P lies on a 4-fold site of Ge, with 4 Si at 2.35 to 2.41 Å. One B lies on a 4-fold site of Ge, with 3 Si at 2.08 Å and 1 Ge at 2.17 Å. One Ge lies 0.32 Å from a 4-fold site of Si, with 1 B at 2.17 Å and 3 Ge at 2.47 to 2.48 Å.", "B_Si(-1) is metastable: in r²SCAN the same atoms are 0.30 eV lower as another defect, which isn't counted and wasn't itself searched. There: One Ge lies 0.31 Å from a 4-fold site of Si, with 1 B at 2.16 Å and 3 Ge at 2.48 Å. One B lies on a 4-fold site of Ge, with 3 Si at 2.08 Å and 1 Ge at 2.16 Å. Those two atoms are 2.16 Å apart.", "P_Si(+1) is metastable: in r²SCAN the same atoms are 0.15 eV lower as another defect, which isn't counted and wasn't itself searched. There: One P lies on a 4-fold site of Ge, with 3 Si at 2.35 Å and 1 Ge at 2.43 Å. One Ge lies on a 4-fold site of Si, with 1 P at 2.43 Å and 3 Ge at 2.45 to 2.46 Å. Those two atoms are 2.43 Å apart."]}, "run_times": ["search of many r²SCAN relaxations, four at a time, in the small cell, 9 runs (64 atoms): 430 to 1,454 s each on 16 vCPUs (AMD EPYC).", "r²SCAN relaxation, in the main cell, 11 runs: 5 to 8 s each on one H100.", "HSE06 band edges, in the primitive cell (2 atoms): 12 s on 32 vCPUs (AMD EPYC).", "r²SCAN band edges, in the primitive cell, 2 runs (2 atoms): 7 to 19 s each on 32 vCPUs (AMD EPYC).", "HSE06 relaxation, in the main cell, 3 runs: 10 to 26 s each on one H100.", "r²SCAN single point, in the main cell on 2×2×2 k-points, 6 runs: 7 to 13 s each on one H100.", "r²SCAN single point, in the main cell, 2 runs: 5 to 6 s each on one H100.", "r²SCAN relaxation, in the large cell, 3 runs: 13 to 25 s each on one H100."]}